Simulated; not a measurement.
{"formula": "Ba8Sb4H2O", "space_group": "I4/mmm", "property": "shifts of the vibrations at Γ with pressure", "method": {"name": "harmonic modes at Γ, from force constants by displacements in r²SCAN+rVV10, in cells with 2% less and more volume, with the shape and atoms relaxed", "program": "The DFT code, with our own scripts for the modes and their slopes", "known_error": "In our tests on 14 insulators without moments, half of 62 measured slopes, all under 10 cm⁻¹ per GPa, were met within 0.4, and nine in ten within 1.1."}, "notes": ["A Grüneisen parameter is −d ln ν/d ln V, and a slope is that times the frequency over the bulk modulus, both at zero pressure and 0 K.", "A line whose frequency is imaginary or zero is given no shift.", "Under 50 cm⁻¹ neither a Grüneisen parameter nor a slope counts as a value, since a small error in the forces can change them much.", "In our tests, two codes' Grüneisen parameters differed by up to 0.15 for lines above 170 cm⁻¹, and mostly by up to 0.4 for those from 90 to 150, and none under 90 was compared. For a line near 90 cm⁻¹ that pressure softens fast, they were −5.9 and −4.4.", "Polar modes are taken at their transverse frequencies.", "A negative frequency is an imaginary one.", "Wavevectors q are in the reciprocal axes of the conventional cell.", "The values leave out spin–orbit coupling.", "The remaining notes are on the crystal's structure and ground state.", "Without spin–orbit coupling, a narrow gap in r²SCAN+rVV10 of a compound of Sb, Te, Hg or Tl can be too wide as well as too narrow.", "With spin–orbit coupling a gap in r²SCAN+rVV10 is usually too narrow, so it needn't be nearer the real one than the gap without."], "caution": "Some of these results are doubtful; see the notes after them.", "structure": {"cell": {"a": 5.182, "c": 37.761}, "sites": [["Ba", "4c", 0, 0.5, 0], ["Ba", "4d", 0, 0.5, 0.25], ["Ba", "4e", 0, 0, 0.0846], ["Ba", "4e", 0, 0, 0.3407], ["Sb", "4e", 0, 0, 0.1798], ["Sb", "4e", 0, 0, 0.433], ["O", "2a", 0, 0, 0], ["H", "4e", 0, 0, 0.2711]], "relaxed_in": "r²SCAN+rVV10", "starting_structure": "a calculated one from the Materials Project"}, "values": {"highest_mode_slope_cm-1_per_GPa": null, "highest_mode_gruneisen_parameter": null, "least_gruneisen_parameter_of_modes_from_50_cm-1": null, "modes": [{"frequency_cm-1": -92, "symmetry": "A2u", "allowed_in": "infrared", "gruneisen_parameter": null, "slope_cm-1_per_GPa": null, "kinetic_energy_and_motion": "O 69%, Ba 29%"}, {"frequency_cm-1": 25, "symmetry": "Eu", "allowed_in": "infrared", "gruneisen_parameter": null, "slope_cm-1_per_GPa": null, "kinetic_energy_and_motion": "Ba 65%, Sb 34%"}, {"frequency_cm-1": 36, "symmetry": "Eg", "allowed_in": "Raman", "gruneisen_parameter": null, "slope_cm-1_per_GPa": null, "kinetic_energy_and_motion": "Ba 75%, Sb 25%"}, {"frequency_cm-1": 52, "symmetry": "B2u", "allowed_in": "neither Raman nor infrared", "gruneisen_parameter": null, "slope_cm-1_per_GPa": null, "kinetic_energy_and_motion": "Ba 100%"}, {"frequency_cm-1": 53, "symmetry": "B1g", "allowed_in": "Raman", "gruneisen_parameter": null, "slope_cm-1_per_GPa": null, "kinetic_energy_and_motion": "Ba 100%"}, {"frequency_cm-1": 54, "symmetry": "Eg", "allowed_in": "Raman", "gruneisen_parameter": null, "slope_cm-1_per_GPa": null, "kinetic_energy_and_motion": "Ba 63%, Sb 37%"}, {"frequency_cm-1": 55, "symmetry": "Eu", "allowed_in": "infrared", "gruneisen_parameter": null, "slope_cm-1_per_GPa": null, "kinetic_energy_and_motion": "Ba 98%"}, {"frequency_cm-1": 59, "symmetry": "A2u", "allowed_in": "infrared", "gruneisen_parameter": null, "slope_cm-1_per_GPa": null, "kinetic_energy_and_motion": "Ba 75%, Sb 25%"}, {"frequency_cm-1": 64, "symmetry": "Eu", "allowed_in": "infrared", "gruneisen_parameter": null, "slope_cm-1_per_GPa": null, "kinetic_energy_and_motion": "Ba 99%"}, {"frequency_cm-1": 64, "symmetry": "A1g", "allowed_in": "Raman", "gruneisen_parameter": null, "slope_cm-1_per_GPa": null, "kinetic_energy_and_motion": "Ba 69%, Sb 31%"}, {"frequency_cm-1": 72, "symmetry": "Eg", "allowed_in": "Raman", "gruneisen_parameter": null, "slope_cm-1_per_GPa": null, "kinetic_energy_and_motion": "Sb 70%, Ba 30%"}, {"frequency_cm-1": 78, "symmetry": "Eu", "allowed_in": "infrared", "gruneisen_parameter": null, "slope_cm-1_per_GPa": null, "kinetic_energy_and_motion": "Sb 67%, Ba 32%"}, {"frequency_cm-1": 81, "symmetry": "Eu", "allowed_in": "infrared", "gruneisen_parameter": null, "slope_cm-1_per_GPa": null, "kinetic_energy_and_motion": "Sb 62%, Ba 37%"}, {"frequency_cm-1": 83, "symmetry": "Eg", "allowed_in": "Raman", "gruneisen_parameter": null, "slope_cm-1_per_GPa": null, "kinetic_energy_and_motion": "Sb 67%, Ba 33%"}, {"frequency_cm-1": 90, "symmetry": "A1g", "allowed_in": "Raman", "gruneisen_parameter": null, "slope_cm-1_per_GPa": null, "kinetic_energy_and_motion": "Ba 92%"}, {"frequency_cm-1": 97, "symmetry": "A2u", "allowed_in": "infrared", "gruneisen_parameter": null, "slope_cm-1_per_GPa": null, "kinetic_energy_and_motion": "Ba 57%, Sb 40%"}, {"frequency_cm-1": 101, "symmetry": "Eg", "allowed_in": "Raman", "gruneisen_parameter": null, "slope_cm-1_per_GPa": null, "kinetic_energy_and_motion": "Ba 99%"}, {"frequency_cm-1": 104, "symmetry": "Eu", "allowed_in": "infrared", "gruneisen_parameter": null, "slope_cm-1_per_GPa": null, "kinetic_energy_and_motion": "Ba 89%"}, {"frequency_cm-1": 104, "symmetry": "A2u", "allowed_in": "infrared", "gruneisen_parameter": null, "slope_cm-1_per_GPa": null, "kinetic_energy_and_motion": "Sb 63%, Ba 36%"}, {"frequency_cm-1": 107, "symmetry": "A1g", "allowed_in": "Raman", "gruneisen_parameter": null, "slope_cm-1_per_GPa": null, "kinetic_energy_and_motion": "Sb 97%"}, {"frequency_cm-1": 124, "symmetry": "A2u", "allowed_in": "infrared", "gruneisen_parameter": null, "slope_cm-1_per_GPa": null, "kinetic_energy_and_motion": "Ba 79%, Sb 18%"}, {"frequency_cm-1": 135, "symmetry": "A1g", "allowed_in": "Raman", "gruneisen_parameter": null, "slope_cm-1_per_GPa": null, "kinetic_energy_and_motion": "Sb 63%, Ba 37%"}, {"frequency_cm-1": 149, "symmetry": "A2u", "allowed_in": "infrared", "gruneisen_parameter": null, "slope_cm-1_per_GPa": null, "kinetic_energy_and_motion": "Ba 55%, Sb 23%, O 22%"}, {"frequency_cm-1": 231, "symmetry": "Eu", "allowed_in": "infrared", "gruneisen_parameter": null, "slope_cm-1_per_GPa": null, "kinetic_energy_and_motion": "O 88%; stretches Ba–O"}, {"frequency_cm-1": 707, "symmetry": "Eu", "allowed_in": "infrared", "gruneisen_parameter": null, "slope_cm-1_per_GPa": null, "kinetic_energy_and_motion": "H 100%; stretches Ba–H"}, {"frequency_cm-1": 724, "symmetry": "Eg", "allowed_in": "Raman", "gruneisen_parameter": null, "slope_cm-1_per_GPa": null, "kinetic_energy_and_motion": "H 100%; stretches Ba–H"}, {"frequency_cm-1": 862, "symmetry": "A1g", "allowed_in": "Raman", "gruneisen_parameter": null, "slope_cm-1_per_GPa": null, "kinetic_energy_and_motion": "H 100%; stretches Ba–H"}, {"frequency_cm-1": 879, "symmetry": "A2u", "allowed_in": "infrared", "gruneisen_parameter": null, "slope_cm-1_per_GPa": null, "kinetic_energy_and_motion": "H 100%; stretches Ba–H"}], "bulk_modulus_GPa": 37, "percent_change_of_axes_for_1_percent_of_volume": {"a": 0.33, "c": 0.33}}, "ground_state": {"method": "r²SCAN+rVV10", "program": "dft", "energy_above_hull_meV_per_atom": 6, "magnetic_order": "none"}, "notes_on_the_results": {"notes": ["An imaginary frequency means that in r²SCAN+rVV10 the crystal would distort along that vibration. Moving the atoms along the vibration at 92i cm⁻¹ would lower the space group to I4mm.", "No shift counts as a value, since the structure is unstable as calculated.", "Its harmonic spectrum, by frozen waves, has a mode of 93i cm⁻¹ at q = (1/2, 0, 1/2), so the crystal may distort at 0 K, and all of this is for the undistorted structure."]}, "run_times": {"this_property": ["r²SCAN+rVV10 relaxation in a fixed cell, 5 runs (15 atoms, 81 k-points): from 10 s (2 steps) to 27 s (4 steps) on 16 vCPUs (AMD EPYC), summing to 94 s.", "r²SCAN+rVV10 finite-difference Γ-point phonons with their ground state, 3 runs (15 atoms, 49 k-points): 1.8 to 3.0 min each on 16 vCPUs (Intel Xeon), summing to 7.1 min.", "Together these used 2.3 vCPU-hours."]}}